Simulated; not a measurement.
{"formula": "Cu4Au4In", "space_group": "I4/m", "property": "electric field gradients and quadrupole couplings", "method": {"name": "r²SCAN", "program": "dft", "known_error": "These runs use's own PAW data, which differ from the ground state's."}, "notes": ["The gradients are for atoms at rest. Vzz is the tensor's principal value of largest size. A coupling is the size of eQVzz/h, for the isotope's tabulated quadrupole moment Q (Stone, IAEA, INDC(NDS)-0833, 2021).", "Spin–orbit coupling is left out, which can move the gradients at and beside Au and In. In our tests it moved some heavy elements' by next to nothing, and Bi's in Bi₂Se₃ by over half."], "caution": "Some of these results are doubtful; see the notes after them.", "structure": {"cell": {"a": 8.032, "c": 4.344}, "sites": [["Cu", "8h", 0.0387, 0.3584, 0], ["Au", "8h", 0.2901, 0.6379, 0], ["In", "2a", 0, 0, 0]], "relaxed_in": "r²SCAN", "starting_structure": "a calculated one from the Alexandria database"}, "values": {"sites": {"Cu": {"Vzz_1e21_V_per_m2": 2.31, "asymmetry": 0.06, "isotope": "63Cu", "quadrupole_coupling_size_MHz": 12.3, "highest_NQR_line_MHz": 6.14}, "Au": {"Vzz_1e21_V_per_m2": -4.82, "asymmetry": 0.73, "Vzz_axis": "at right angles to c", "isotope": "197Au", "quadrupole_coupling_size_MHz": 63.7, "highest_NQR_line_MHz": 34.5}, "In": {"Vzz_1e21_V_per_m2": -3.36, "asymmetry": 0.0, "isotope": "115In", "quadrupole_coupling_size_MHz": 62.8, "highest_NQR_line_MHz": 10.5}}}, "ground_state": {"method": "r²SCAN", "program": "dft", "energy_above_hull_meV_per_atom": 63, "magnetic_order": "none"}, "notes_on_the_results": {"notes": ["By Löwdin's projections in the DFT code, Au's d orbitals hold 9.73 electrons, and dxy + dx²−y² − (dxz + dyz)/2 − dz² is −0.01, with z along the axis of Vzz. These counts move charge from anions to cations, so they compare only between sites with like neighbours, and to about 0.03 electron. A positive imbalance makes Vzz more positive, but uneven p orbitals, which aren't counted, often outweigh it.", "The gradient at Au is less sure than the known error says. Those of linear gold(I) were 11 to 38% too small, and those of square-planar gold(III) up to 1.9 mm/s off, most of all where the measured one is near zero.", "At Cu and In, a coarser mesh of k-points may change the gradient by up to a quarter, or by 0.04 × 10²¹ V/m² where it is small."]}, "run_times": {"this_property": ["r²SCAN single point with electric field gradients (9 atoms, 2,880 k-points): 52 s on 16 vCPUs (Intel Xeon).", "r²SCAN single point with electric field gradients on a coarser k-mesh as a check (9 atoms, 1,296 k-points): 62 s on 4 vCPUs (Intel Xeon).", "r²SCAN single point (9 atoms, 648 k-points): 55 s on 4 vCPUs (Intel Xeon).", "Together these used 22 vCPU-minutes."]}}